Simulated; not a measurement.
{"formula": "Ba2PtGaO6", "space_group": "R-3m", "property": "magnetic ordering temperature, exchange couplings and magnons", "method": {"name": "r²SCAN linear response, with a classical Monte Carlo", "program": "The DFT code and UppASD 6.0.2"}, "notes": ["These values belong to the calculated collinear order, which may well not be the real one, and another order would have others.", "The spins are turned slightly, with all the electrons free to relax, and the energy is mapped on E = −Σ J e·e over pairs of unit vectors, so a positive J favours parallel spins.", "The Curie–Weiss temperature is much rougher than an ordering temperature, and can have the wrong sign where couplings compete.", "A coupling's neighbours are the number of such pairs that an atom of its first site has, on average.", "An element's sites are numbered as they come in the structure.", "The values leave out spin–orbit coupling.", "The remaining notes are on the crystal's structure and ground state.", "Without a U, r²SCAN can turn an insulating oxide or halide with moments into a metal.", "The magnetic orders were compared without spin–orbit coupling, which is strong on Pt, and can change which is lowest.", "r²SCAN can give a metal moments that are too large, or that the real one lacks, and can choose the wrong order."], "caution": "Some of these results are doubtful; see the notes after them.", "values": {"curie_temperature_K": 150, "mean_field_temperature_K": 203, "curie_weiss_temperature_K": 196, "model_keeps_the_order": true, "magnon_bandwidth_meV": 162, "spin_wave_stiffness_meV_Å2": 487, "exchange_stiffness_pJ_per_m": 1.4, "mean_spins_with_what_they_induce_μB": {"Pt1": 1.04, "Pt2": 0.96}, "chief_couplings": [{"pair": "Pt1–Pt1", "distance_Å": 5.74, "neighbours": 6, "J_meV": 6.82}, {"pair": "Pt1–Pt1", "distance_Å": 9.94, "neighbours": 6, "J_meV": -0.43}, {"pair": "Pt2–Pt2", "distance_Å": 5.74, "neighbours": 6, "J_meV": 2.15}, {"pair": "Pt1–Pt2", "distance_Å": 5.81, "neighbours": 6, "J_meV": 4.65}, {"pair": "Pt1–Pt2", "distance_Å": 8.17, "neighbours": 6, "J_meV": -0.61}]}, "structure": {"cell": {"a": 5.738, "c": 28.661}, "sites": [["Ba", "6c", 0, 0, 0.1273], ["Ba", "6c", 0, 0, 0.2864], ["Pt", "3a", 0, 0, 0], ["Pt", "3b", 0, 0, 0.5], ["Ga", "6c", 0, 0, 0.4069], ["O", "18h", 0.1519, 0.8481, 0.4552], ["O", "18h", 0.1639, 0.8361, 0.04]], "relaxed_in": "r²SCAN", "starting_structure": "a calculated one from the Alexandria database"}, "ground_state": {"method": "r²SCAN", "program": "dft", "energy_above_hull_meV_per_atom": 40, "magnetic_order": "ferromagnetic"}, "notes_on_the_results": {"notes": ["An oxide or a halide without a gap is often a false metal, whose couplings can be far from the real crystal's.", "In this calculation it is a metal. The moment on O2 (0.11 μB) counts as induced, and not as a spin. Induced moments are by Hirshfeld's partitioning.", "All of one atom's couplings add up to: Pt1 +61.4, Pt2 +38.2 meV. The model fades them out between 12 and 24 Å, and each sum is of the faded ones, though the chief couplings are given whole.", "In the model this order is stable against every small turn, so no spiral, canting or other order lies lower.", "Moments this small change their size as they turn, which the model leaves out, so the temperatures may be wrong by a factor of two or more.", "The magnons are from linear spin-wave theory without anisotropy. The higher magnons would be broadened by the electrons' spin flips. The model holds these small moments at a fixed size, so its magnons may be far off.", "The response is on a k-mesh of 392 points, with a smearing of 0.1 eV.", "A metal's distant couplings converge slowly. In our test on 142 metals of up to 16 atoms, by the force theorem, a k-mesh 1.5 times as fine, with the couplings faded out by 36 Å, changed the mean-field temperature by a median 1%. It changed those stiffnesses and magnon speeds that we would give as values by a median 3%, and one in ten by over 14%, and it reversed the order's stability against small turns in 9 of the metals.", "The remaining notes are on the crystal's structure and ground state.", "The Pt ions lie on a symmetry axis and, by a rough count from the net moment, may have their d level partly filled. Uniform strains that split it led to no clearly lower state, but no run started from a Jahn–Teller distortion that alternates from ion to ion. So r²SCAN could have missed a gap that needs such a distortion, or an order of the orbitals or charges."]}, "run_times": {"this_property": ["r²SCAN single point (20 atoms, 64 k-points, spin-polarised, light settings): 14 s on 4 vCPUs (AMD EPYC).", "r²SCAN single point with exchange couplings (20 atoms, 392 k-points, spin-polarised): 20 min on 8 vCPUs (Intel Xeon).", "UppASD, classical Heisenberg Monte Carlo temperature scan with the model's ground state and spin waves (2 spins and 422 couplings per cell, supercells of some thousands of spins): 2.5 min on 2 vCPUs (AMD EPYC).", "Together these used 2.8 vCPU-hours."]}}